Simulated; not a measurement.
{"formula": "SrCu9Ga4", "space_group": "I4/mcm", "property": "relaxed structure and formation energy", "method": {"name": "r²SCAN", "program": "dft", "known_error": "On alloys and other crystals with few anions or none in our tests, it missed measured formation enthalpies by 0.05 eV per atom and volumes by 1.5% on average. Its competing phases and elements may have used any of our builds. Put on one zero, their energies agreed within 0.13 meV per atom in nine of ten, but about one magnetic run in fifty ended in another state."}, "notes": ["A learned potential took the relaxation's first steps, and DFT finished it. No distortion of lower symmetry was looked for, except any that an order of spins or orbitals brings, so the crystal may be unstable against one.", "The hull is built from a list of measured and predicted phases of these elements, in the same method. Most of those were relaxed by a learned potential and then loosely by DFT, which in a few left the potential's cell as it was.", "In our tests the cohesive energies of 22 transition metals missed by 0.4 eV per atom on average, and a compound carries its elements' errors in proportion.", "The states at the Fermi level are averaged over about 0.1 eV.", "A label such as Cu1 counts that element's sites, in the structure's order.", "The formation energy is relative to fcc Sr (ferromagnetic in r²SCAN, unlike the real metal; the moments lower that metal by about 8 meV per Sr atom), fcc Cu and α-Ga.", "Our list of phases has no other structure of this formula, so none was compared."], "structure": {"cell": {"a": 8.217, "c": 11.922}, "sites": [["Sr", "4a", 0, 0, 0.25], ["Cu", "4d", 0, 0.5, 0], ["Cu", "16k", 0.0637, 0.2048, 0], ["Cu", "16l", 0.1153, 0.6153, 0.3212], ["Ga", "16l", 0.18, 0.68, 0.1211]], "relaxed_in": "r²SCAN", "before_relaxation": {"source": "a calculated one from the Alexandria database", "space_group": "I4/mcm", "cell": {"a": 8.341, "c": 12.023}, "sites": [["Sr", "4a", 0, 0, 0.25], ["Cu", "4d", 0, 0.5, 0], ["Cu", "16k", 0.0624, 0.2037, 0], ["Cu", "16l", 0.1156, 0.6156, 0.3211], ["Ga", "16l", 0.1806, 0.6806, 0.1205]]}}, "values": {"formation_energy_eV_per_atom": -0.21, "energy_above_hull_meV_per_atom": 0, "cohesive_energy_eV_per_atom": 3.65, "band_gap_eV": 0.0, "states_at_fermi_level_per_eV_per_atom": 0.42, "unenhanced_sommerfeld_coefficient_mJ_per_K2_per_mol_of_atoms": 0.99, "density_g_per_cm3": 7.74, "volume_Å3_per_atom": 14.37, "magnetic_order": "none", "dimensions_of_bonding": 3, "is_polar": false, "nearest_neighbours_Å": {"Cu–Cu": 2.48, "Cu–Ga": 2.48, "Sr–Ga": 3.39}, "neighbours": {"Sr": "8 Ga at 3.39 Å and 16 Cu (8 at 3.41 and 8 at 3.46 Å)", "Cu1": "8 Cu (4 at 2.48 and 4 at 2.52 Å) and 4 Ga at 2.54 Å [icosahedron]", "Cu2": "6 Cu at 2.48 to 2.69 Å, 4 Ga (2 at 2.56 and 2 at 2.64 Å) and 2 Sr at 3.46 Å", "Cu3": "4 Ga (1 at 2.48, 1 at 2.50 and 2 at 2.58 Å), 6 Cu at 2.52 to 2.68 Å and 2 Sr at 3.41 Å", "Ga": "9 Cu at 2.48 to 2.64 Å, 1 Ga at 2.89 Å and 2 Sr at 3.39 Å"}, "lowest_mixture_of_other_formulas": [{"formula": "Cu5Ga", "space_group": "P-62m", "share_of_atoms": 0.714, "formation_energy_eV_per_atom": -0.075, "structure_is_by_analogy": true}, {"formula": "SrGa2", "space_group": "P6/mmm", "share_of_atoms": 0.143, "formation_energy_eV_per_atom": -0.602, "structure_is_from": "the Materials Project"}, {"formula": "SrCu2Ga3", "space_group": "Cmcm", "share_of_atoms": 0.143, "formation_energy_eV_per_atom": -0.37, "structure_is_from": "OQMD"}], "energy_above_that_mixture_meV_per_atom": -18}, "notes_on_the_results": {"notes": ["The relaxed crystal is itself among the listed phases, one from Alexandria.", "No lower state came from starting with parallel spins."]}, "run_times": {"relaxation_and_ground_state": ["The learned potential PET-MAD, first guess at the structure, which DFT may not use (28 atoms): 22 s on 4 vCPUs (AMD EPYC).", "r²SCAN single point, 2 runs (28 atoms): 37 s (75 k-points, light settings) and 48 s (3×3×3 k-mesh, spin-polarised) on 4 vCPUs (Intel Xeon).", "r²SCAN single point, 3 runs (28 atoms): from 14 s (75 k-points, spin-polarised, light settings) to 23 s (6×6×6 k-mesh) on 16 vCPUs (Intel Xeon), summing to 60 s.", "r²SCAN relaxation (28 atoms, 5×5×5 k-mesh, 5 steps): 19 s on 16 vCPUs (Intel Xeon).", "r²SCAN single point with band energies (28 atoms, 5×5×5 k-mesh, bands at 59 k-points): 37 s on 16 vCPUs (Intel Xeon).", "Together these used 38 vCPU-minutes."]}}